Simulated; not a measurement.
{"formula": "Tl2PaBr4F2", "space_group": "C2/m", "property": "magnetic ground state among collinear orders", "method": {"name": "r²SCAN+rVV10", "program": "dft", "known_error": "On compounds of Ce, Yb and the actinides in our tests, it told rightly whether a magnet has a net moment or is an antiferromagnet in 29 of 41, and gave moments to 30 of 43 that have no magnetic order. Its competing phases and elements may have used any of our builds. Put on one zero, their energies agreed within 0.13 meV per atom in nine of ten, but about one magnetic run in fifty ended in another state."}, "notes": ["The moments are spins alone, and a site's is that within a sphere whose radius is about 0.4 of its atom's shortest bond.", "The values with spin–orbit coupling rest on a further run, with no atom moved and the spins started along c. All the others leave it out.", "Few compounds of Pa have been made, so a missing competing phase is likelier than usual.", "A partly filled 5f shell has several states in r²SCAN, and a calculation can end in one that is up to 0.1 eV per atom above the lowest, with another gap and another ranking of the magnetic orders.", "The moments on protactinium are the spins alone, without the orbital moment, which opposes the spin and is usually as large or larger. The real moments on protactinium, and their order, may be quite different, or they may vanish.", "r²SCAN puts the filled 5f levels of protactinium too high and the empty ones too low, so the real gap may be much wider than r²SCAN's, as it was by 1.5 to 2 eV in our tests of three dioxides.", "With spin–orbit coupling a gap in r²SCAN+rVV10 is usually too narrow, so it needn't be nearer the real one than the gap without."], "caution": "Some of these results are doubtful; see the notes after them.", "structure": {"cell": {"a": 11.616, "b": 7.871, "c": 5.69, "beta": 99.14}, "sites": [["Tl", "4i", 0.3321, 0, 0.6923], ["Pa", "2a", 0, 0, 0], ["Br", "8j", 0.1135, 0.262, 0.7772], ["F", "4i", 0.1396, 0, 0.2827]], "relaxed_in": "r²SCAN+rVV10", "starting_structure": "a calculated one from the Alexandria database"}, "values": {"magnetic_order": "ferromagnetic", "kind_of_order_is_decided_in_this_method": false, "net_moment_μB_per_formula_unit": 1.0, "magnetisation_T": 0.045, "site_moments_μB": {"Pa": 0.76}, "with_spin_orbit": {"sizes_of_spin_moments_μB": {"Pa": 0.7}, "net_spin_moment_μB_per_formula_unit": 0.94}, "without_it_on_the_same_k_points": {"sizes_of_spin_moments_μB": {"Pa": 0.76}, "net_spin_moment_μB_per_formula_unit": 1.0}, "list_of_orders": [{"order": "spins opposed in all of the Pa–Pa pairs at 5.69 Å and half at 7.02 Å", "energy_meV_per_magnetic_atom": 0.0}, {"order": "parallel spins", "energy_meV_per_magnetic_atom": 0}, {"order": "spins opposed in none of the Pa–Pa pairs at 5.69 Å and half at 7.02 Å", "energy_meV_per_magnetic_atom": 0.1}, {"order": "spins opposed in none of the Pa–Pa pairs at 5.69 Å and all at 7.02 Å", "energy_meV_per_magnetic_atom": 0.1}]}, "ground_state": {"method": "r²SCAN+rVV10", "program": "dft", "energy_above_hull_meV_per_atom": 60}, "notes_on_the_results": {"notes": ["By their coarse meshes of k-points, the list's energies can be several meV off.", "The lowest orders that were compared lie within 1 meV per magnetic atom of each other, so in this method the crystal would order only below about 10 K, if at all, unless other pairs of spins couple more strongly.", "The magnetic order is undecided, since the lowest states are too close to rank with confidence. One of them has opposed spins and no net moment, and the values are for another.", "This is the lowest state found from 11 collinear starts. The list's distances and energies, per Pa, are from rougher runs with fewer k-points, on the structure relaxed from parallel spins. With the full k-points, and relaxed only where that promised a gain, the best other state lies within 0.1 meV per Pa of it. The gap depends on the order: in r²SCAN+rVV10 and on the same k-points, another state, with opposed spins and no net moment, has a gap that is 0.06 eV wider. The list leaves out further states, from +0.1 up."]}}